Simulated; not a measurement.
{"formula": "MnPd9Sb2", "space_group": "P4/mmm", "property": "Mössbauer parameters", "of": {"nucleus": "121Sb"}, "method": {"name": "r²SCAN", "program": "dft", "known_error": "In our tests its isomer shifts missed 16 measured ones by 0.5 mm/s on average, and its quadrupole couplings missed 83 measured ones of various elements, three of them Sb's, by 10% in the median."}, "notes": ["The parameters are for atoms at rest. Velocities are for the γ ray of 37.13 keV. The coupling is eQVzz, for the ground level's tabulated quadrupole moment Q of −543 mb (Stone, IAEA, INDC(NDS)-0833, 2021).", "The hyperfine field rests on the calculated magnetic order, leaves out its orbital and dipolar parts, and isn't given as a value. At Sb in Pd₂MnSb it was 15% too large (Phys. Rev. C 13, OSTI 7362589).", "The isomer shift is against InSb, from the density at the nucleus by a straight line that is fitted to the measured shifts of 16 sites. In our tests that line put InSb itself at +0.47 mm/s, and not at zero. How well it ranks similar crystals hasn't been tested.", "Spin–orbit coupling is left out, which can move the gradients at and beside Sb. In our tests it moved some heavy elements' by next to nothing, and Bi's in Bi₂Se₃ by over half.", "The gradients are those of the magnetic state, whose order, uneven filling of the orbitals or slight distortion can give a site a gradient or an asymmetry that the structure's symmetry forbids.", "The remaining notes are on the crystal's structure and ground state.", "r²SCAN can give a metal moments that are too large, or that the real one lacks, and can choose the wrong order."], "caution": "Some of these results are doubtful; see the notes after them.", "structure": {"cell": {"a": 3.984, "c": 11.929}, "sites": [["Mn", "1a", 0, 0, 0], ["Pd", "1c", 0.5, 0.5, 0], ["Pd", "2e", 0, 0.5, 0.5], ["Pd", "2h", 0.5, 0.5, 0.3346], ["Pd", "4i", 0, 0.5, 0.1623], ["Sb", "2g", 0, 0, 0.3234]], "relaxed_in": "r²SCAN", "starting_structure": "a calculated one from the Alexandria database"}, "values": {"sites": {"Sb": {"isomer_shift_mm_per_s": 0.44, "quadrupole_coupling_mm_per_s": -0.16, "Vzz_1e21_V_per_m2": 0.37, "asymmetry": 0, "Vzz_axis": "along c", "contact_hyperfine_field_T": null}}}, "ground_state": {"method": "r²SCAN", "program": "dft", "energy_above_hull_meV_per_atom": 17, "magnetic_order": "antiferromagnetic", "kind_of_order_is_decided_in_this_method": false}, "notes_on_the_results": {"notes": ["At Sb, a coarser mesh of k-points changes the quadrupole coupling by 0.02 mm/s.", "At Sb the calculation gives a contact hyperfine field of size 5.1 T.", "By Löwdin's projections, Sb's valence shell holds 1.63 s and 3.09 p electrons, of which the p orbital along the axis of Vzz holds 1.04 electrons, and the two across it 1.03 each on average. These counts move charge from anions to cations, so they compare only between sites with like neighbours, and to about 0.03 electron. In our tests an imbalance of under 0.2 electron followed the gradient poorly. In a few test crystals an s electron was worth about −19 mm/s of shift, and a p electron +1.", "The remaining notes are on the crystal's structure and ground state.", "The magnetic order is undecided, since the lowest states are too close to rank with confidence."]}, "run_times": {"this_property": ["r²SCAN single point with electric field gradients, 2 runs (24 atoms, spin-polarised): 69 s (324 k-points) and 1.8 min (512 k-points) on 16 vCPUs (Intel Xeon).", "r²SCAN single point (24 atoms, 324 k-points, spin-polarised): 98 s on 16 vCPUs (Intel Xeon).", "Together these used 73 vCPU-minutes."]}}